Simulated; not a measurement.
{"formula": "LaZnNiFeO6", "space_group": "Cm", "property": "band gap", "method": {"name": "HSE06, without phonons or spin–orbit coupling", "program": "dft", "known_error": "In our tests on 44 magnetic insulators of 3d metals, HSE06 missed the measured gap, mostly an edge of absorption, by 0.7 eV on average, and was usually too wide."}, "notes": ["The least direct gap is taken within one spin.", "HSE06's band edges were sought on its k-mesh, at points where the ground state's bands lie at or near their edges, and where its own levels pointed to a narrower gap. So a place that symmetry doesn't fix is usually taken from those bands, and is only rough.", "HSE06 can hold up moments and open a false gap in a compound that is really a metal, as many with one d electron or a mixed valence are.", "Coordinates of k are in the reciprocal axes of the conventional cell.", "The remaining notes are on the crystal's structure and ground state.", "r²SCAN+U can choose the wrong magnetic order, or give one to a crystal that really has none."], "caution": "The crystal's structure or ground state is in some doubt; see the notes after the results.", "values": {"band_gap_eV": 0.28, "gap_type": "indirect", "valence_top_at": "zone-boundary point k = (1, 0, −0.5)", "conduction_bottom_at": "near k = (0.76, 0, 0.02)", "least_direct_gap_eV": 0.82, "least_direct_gap_at": "zone-boundary point k = (1, 0, −0.5)", "sizes_of_the_largest_moments_within_atomic_spheres_μB": {"Fe": 3.09, "Ni": 1.5}}, "structure": {"cell": {"a": 9.097, "b": 5.451, "c": 5.232, "beta": 124.93}, "sites": [["La", "2a", 0, 0, 0], ["Zn", "2a", 0.4987, 0, 0.4589], ["Ni", "2a", 0.2511, 0, 0.7406], ["Fe", "2a", 0.7483, 0, 0.2402], ["O", "2a", 0.507, 0, 0.8578], ["O", "2a", 0.991, 0, 0.5533], ["O", "4b", 0.1905, 0.2768, 0.4499], ["O", "4b", 0.3034, 0.2325, 0.0764]], "relaxed_in": "r²SCAN+U (U = 2.4 eV on Ni and 2.5 eV on Fe)", "starting_structure": "a calculated one from the Alexandria database"}, "ground_state": {"method": "r²SCAN+U", "program": "dft", "energy_above_hull_meV_per_atom": 132, "band_gap_eV": 0.0, "magnetic_order": "ferromagnetic"}, "notes_on_the_results": {"notes": ["Both edges belong to the majority spin.", "The remaining notes are on the crystal's structure and ground state.", "The crystal's relaxation began in space group Pc with 20 atoms in the primitive cell, and ended within 0.03 Å of the higher symmetry of space group Cm.", "The crystal comes out as a metal with its U, which suits insulators: a U favours moments, and an order of charges or orbitals that would open a gap can be missed."]}, "run_times": {"this_property": ["HSE06 single point with band energies, 3 runs (10 atoms, 5×5×5 k-mesh, spin-polarised): from 50 s (bands at 12 k-points) to 56 s (bands at 5 k-points) on 16 vCPUs (AMD EPYC), summing to 2.6 min.", "PBEsol+U single point, 6 runs (10 atoms, 3×3×3 k-mesh, spin-polarised): 8 to 13 s each on 4 vCPUs (AMD EPYC), summing to 60 s.", "PBEsol+U search for the lowest filling of the orbitals (10 atoms, 3×3×3 k-mesh, spin-polarised, light settings): 33 s on 4 vCPUs (AMD EPYC).", "Together these used 48 vCPU-minutes."]}}